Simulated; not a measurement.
{"formula": "Zr10RhSnSb4", "space_group": "I422", "property": "Bader charges", "method": {"name": "r²SCAN, with Bader's analysis of the density", "program": "our DFT code", "known_error": "In our tests on over 100 crystals, our DFT code's and VASP's mean charges of an element differed by 0.01 e in the median, and by about 0.3 e at most, in perchlorates, where our DFT code's match a calculation with all the electrons."}, "notes": ["Sites are numbered by element in the order of the structure's list, and are given only where an element's atoms differ by 0.05 e or more.", "A Bader charge is not an oxidation state: in a salt it's usually smaller, and in an alloy it also counts how the atoms share the space.", "Our own script averages the atoms' charges, and gives any maximum of the density on a bond between two like atoms of a non-metal or metalloid to those atoms.", "Electrons between the atoms, as in an electride, count as an atom's unless the density has a maximum there.", "The values leave out spin–orbit coupling."], "values": {"mean_charges_e": {"Zr": 1.03, "Rh": -2.05, "Sn": -1.35, "Sb": -1.73}, "charges_of_unlike_sites_e": {"Zr1": 0.79, "Zr2": 1.09}, "mean_basin_volumes_Å3": {"Zr": 17.6, "Rh": 24.9, "Sn": 25.6, "Sb": 30.6}}, "structure": {"cell": {"a": 11.17, "c": 5.588}, "sites": [["Zr", "4c", 0, 0.5, 0], ["Zr", "16k", 0.0772, 0.2167, 0.2441], ["Rh", "2a", 0, 0, 0], ["Sn", "2b", 0, 0, 0.5], ["Sb", "8j", 0.163, 0.663, 0.25]], "relaxed_in": "r²SCAN", "starting_structure": "a calculated one, made by putting other elements into a structure from the Materials Project or the Crystallography Open Database and relaxing it with the learned potential PET-OMat"}, "ground_state": {"method": "r²SCAN", "program": "our DFT code", "energy_above_hull_meV_per_atom": 24, "magnetic_order": "none"}, "run_times": {"this_property": ["Our DFT code, r²SCAN single point with Bader charges (16 atoms, 320 k-points): 23 s on 16 vCPUs (AMD EPYC)."]}}